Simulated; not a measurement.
{"formula": "C6H9N15O4", "space_group": "P-1", "property": "spin–orbit splittings at the band edges", "method": {"name": "r²SCAN with spin–orbit coupling", "program": "dft", "known_error": "In our tests on 11 semiconductors with no atom heavier than tellurium, r²SCAN's split-off energies were typically 5% under the measured ones (in Carrier and Wei, arXiv:cond-mat/0403409), while its gaps are usually too narrow, and its spin splittings have had only one test against measurement (Sakano et al., arXiv:1205.3005)."}, "notes": ["The bands, and so the gap, were made self-consistent with spin–orbit coupling, with no atom moved.", "The crystal has an inversion, which with time reversal keeps every level twofold, so no band's spins are split.", "Coordinates of k are in the reciprocal axes of the conventional cell."], "caution": "The crystal's structure or ground state is in some doubt; see the notes after the results.", "structure": {"cell": {"a": 6.176, "b": 9.284, "c": 11.095, "alpha": 87.82, "beta": 81.42, "gamma": 82.85}, "sites": [["C", "2i", 0.0095, 0.2165, 0.0448], ["C", "2i", 0.1481, 0.262, 0.5931], ["C", "2i", 0.1718, 0.7716, 0.2589], ["C", "2i", 0.1764, 0.4089, 0.5711], ["C", "2i", 0.2595, 0.2008, 0.4839], ["C", "2i", 0.3262, 0.6653, 0.9096], ["H", "2i", 0.0923, 0.3722, 0.9081], ["H", "2i", 0.0987, 0.086, 0.707], ["H", "2i", 0.1864, 0.0281, 0.0965], ["H", "2i", 0.2242, 0.8279, 0.704], ["H", "2i", 0.3081, 0.5884, 0.3655], ["H", "2i", 0.3193, 0.14, 0.9813], ["H", "2i", 0.3714, 0.916, 0.7815], ["H", "2i", 0.3684, 0.4419, 0.1092], ["H", "2i", 0.4224, 0.3234, 0.2311], ["O", "2i", 0.0163, 0.505, 0.7528], ["O", "2i", 0.169, 0.6467, 0.6127], ["O", "2i", 0.2286, 0.9643, 0.5312], ["O", "2i", 0.3595, 0.0211, 0.3451], ["N", "2i", 0.0185, 0.6664, 0.0261], ["N", "2i", 0.0423, 0.1923, 0.6919], ["N", "2i", 0.1168, 0.5271, 0.65], ["N", "2i", 0.1842, 0.1191, 0.0413], ["N", "2i", 0.1844, 0.7848, 0.8791], ["N", "2i", 0.2197, 0.8831, 0.7824], ["N", "2i", 0.2277, 0.5902, -0.0006], ["N", "2i", 0.2697, 0.8437, 0.165], ["N", "2i", 0.2846, 0.0544, 0.451], ["N", "2i", 0.2886, 0.4292, 0.458], ["N", "2i", 0.3213, 0.6699, 0.2973], ["N", "2i", 0.3382, 0.3028, 0.405], ["N", "2i", 0.4636, 0.3562, 0.1424], ["N", "2i", 0.481, 0.7844, 0.1489], ["N", "2i", 0.4842, 0.3204, 0.7742]], "relaxed_in": "r²SCAN+rVV10", "starting_structure": "a measured one from the Crystallography Open Database"}, "values": {"r²SCAN_gap_without_the_coupling_eV": 1.35, "r²SCAN_gap_with_the_coupling_eV": 1.35, "valence_top_at": "near k = (0.5, 0.5, 0.17)", "conduction_bottom_at": "near k = (0.25, −0.13, 0.33)", "valence_spin_splitting_meV": 0, "valence_spin_splitting_coefficient_α_eV_Å": 0, "conduction_spin_splitting_meV": 0, "conduction_spin_splitting_coefficient_α_eV_Å": 0}, "ground_state": {"method": "r²SCAN+rVV10", "program": "dft", "energy_above_hull_meV_per_atom": 409, "magnetic_order": "none"}, "notes_on_the_results": {"notes": ["Without the coupling, neither edge is a threefold level that lies clear of the other bands, so no split-off energy is given.", "The remaining notes are on the crystal's structure and ground state.", "In our tests on crystals of molecules, so narrow a gap in r²SCAN+rVV10 was typically 25 to 40% narrower than HSE06's, which may itself be too narrow."]}, "run_times": {"this_property": ["r²SCAN single point, 2 runs (68 atoms): 8 s (16 k-points) and 27 s (72 k-points) on 16 vCPUs (Intel Xeon).", "r²SCAN single point with band energies, 2 runs (68 atoms, 16 k-points): 30 s (bands at 30 k-points) and 52 s (bands at 82 k-points) on 16 vCPUs (Intel Xeon).", "r²SCAN+SOC single point with band energies (68 atoms, 16 k-points, with a search for the band edges over many further k-points): 48 s on 16 vCPUs (Intel Xeon).", "Together these used 44 vCPU-minutes."]}}